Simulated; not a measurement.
{"formula": "InCr5Se8", "space_group": "C2/m", "property": "magnetic ordering temperature, exchange couplings and magnons", "method": {"name": "r²SCAN fit to collinear orders' energies, with a classical Monte Carlo", "program": "The DFT code and UppASD 6.0.2", "known_error": "On insulators in our tests, it came within a quarter of the measured ordering temperature for 8 of 17, and was mostly too high."}, "notes": ["The couplings are from the energies of collinear orders, with the relaxed crystal held. 24 runs were made, in cells of up to 28 atoms. The k-meshes have 36 to 80 points.", "The Curie–Weiss temperature is much rougher than an ordering temperature, and can have the wrong sign where couplings compete.", "A coupling's neighbours are the number of such pairs that an atom of its first site has, on average.", "With the same couplings, quantum spins S would have mean-field and Curie–Weiss temperatures (S + 1)/S times as large as these classical ones.", "For Cr, Mn, Fe and Ni, r²SCAN's couplings are about 1.2 to 2.2 times too strong (judging by Alaei et al., arXiv:2504.15764). Classical spins order too low, which partly hides that in the temperature.", "An element's sites are numbered as they come in the structure.", "The remaining notes are on the crystal's structure and ground state.", "r²SCAN can choose the wrong magnetic order, or give one to a crystal that really has none."], "caution": "Some of these results are doubtful; see the notes after them.", "structure": {"cell": {"a": 18.967, "b": 3.658, "c": 9.061, "beta": 105.39}, "sites": [["In", "2a", 0, 0, 0], ["Cr", "2d", 0, 0.5, 0.5], ["Cr", "4i", 0.1575, 0, 0.4731], ["Cr", "4i", 0.2044, 0, 0.8342], ["Se", "4i", 0.0762, 0, 0.6513], ["Se", "4i", 0.2622, 0, 0.3446], ["Se", "4i", 0.33, 0, 0.0104], ["Se", "4i", 0.4172, 0, 0.6797]], "relaxed_in": "r²SCAN", "starting_structure": "a calculated one from the Materials Project"}, "values": {"curie_temperature_K": 150, "mean_field_temperature_K": 253, "curie_weiss_temperature_K": 237, "model_keeps_the_order": true, "magnon_bandwidth_meV": 69, "spin_wave_stiffness_meV_Å2": 72, "exchange_stiffness_pJ_per_m": 1.4, "mean_spins_with_what_they_induce_μB": {"Cr1": 3.0, "Cr2": 3.0, "Cr3": 3.0}, "chief_couplings": [{"pair": "Cr2–Cr3", "distance_Å": 3.15, "neighbours": 1, "J_meV": 1.7}, {"pair": "Cr2–Cr3", "distance_Å": 4.67, "neighbours": 2, "J_meV": 4.0}, {"pair": "Cr2–Cr3", "distance_Å": 4.83, "neighbours": 2, "J_meV": 0.6}, {"pair": "Cr2–Cr3", "distance_Å": 6.09, "neighbours": 1, "J_meV": 1.2}, {"pair": "Cr2–Cr3", "distance_Å": 6.69, "neighbours": 1, "J_meV": 1.1}, {"pair": "Cr3–Cr3", "distance_Å": 3.55, "neighbours": 2, "J_meV": 15.8}, {"pair": "Cr3–Cr3", "distance_Å": 3.66, "neighbours": 2, "J_meV": 12.8}, {"pair": "Cr1–Cr2", "distance_Å": 3.57, "neighbours": 4, "J_meV": 8.5}, {"pair": "Cr1–Cr2", "distance_Å": 6.44, "neighbours": 2, "J_meV": -1.0}, {"pair": "Cr1–Cr1", "distance_Å": 3.66, "neighbours": 2, "J_meV": 3.3}, {"pair": "Cr2–Cr2", "distance_Å": 3.66, "neighbours": 2, "J_meV": 13.5}, {"pair": "Cr2–Cr2", "distance_Å": 3.87, "neighbours": 2, "J_meV": 4.7}, {"pair": "Cr2–Cr2", "distance_Å": 6.12, "neighbours": 1, "J_meV": -7.0}, {"pair": "Cr1–Cr3", "distance_Å": 4.62, "neighbours": 4, "J_meV": 1.2}]}, "ground_state": {"method": "r²SCAN", "program": "dft", "energy_above_hull_meV_per_atom": 16, "magnetic_order": "ferromagnetic"}, "notes_on_the_results": {"notes": ["They are fitted to E = −Σ J e·e over pairs of unit vectors, so a positive J favours parallel spins. There are 16 couplings, out to 7.0 Å, which take in those of longer bonds. Of the couplings, 2 are too small to tell from none, and taken as none. The fit has no separate term for 5 bonds within that reach, the shortest at 6.27 Å, so their couplings are either missing or taken in by others. The model lacks a coupling between spins two steps apart along a row of neighbours, at 7.3 Å, which no order in a merely doubled cell can show. The fit misses the energies by 0.29 meV per spin, where those energies span 41 meV per spin.", "All of one atom's couplings add up to: Cr1 +43.2, Cr2 +58.7, Cr3 +72.9 meV.", "In the model this order is stable against every small turn, so no spiral, canting or other order lies lower. But the coupling that the model lacks, two steps along a row, can turn such an order into a spiral, and usually lowers the ordering temperature. So a spiral isn't ruled out for the crystal.", "The magnons are from linear spin-wave theory without anisotropy. Their stiffness is the geometric mean of three principal values that run from 41 to 150 meV Å².", "The remaining notes are on the crystal's structure and ground state.", "The gap depends on the magnetic order: on the k-points of the final runs in r²SCAN, an order with opposed spins at +3.7 meV per Cr has a gap about 0.4 eV wider than the given order's.", "Without a U, the gap in r²SCAN of a compound with moments on an open d shell can be several times too narrow."]}, "run_times": {"this_property": ["r²SCAN single point, 24 runs (spin-polarised): from 9 s (14 atoms, 80 k-points) to 50 s (28 atoms, 36 k-points) on 16 vCPUs (AMD EPYC), summing to 9.1 min.", "UppASD, classical Heisenberg Monte Carlo temperature scan with the model's ground state and spin waves (5 spins and 34 couplings per cell, supercells of some thousands of spins): 21 s on 16 vCPUs (AMD EPYC).", "Together these used 2.5 vCPU-hours."]}}